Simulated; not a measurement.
{"property": "adsorption energy", "adsorbate": "O2", "adsorbate_name": "oxygen", "adsorbate_formula": "O2", "surface": "TiN(111), with a full layer of F in the places of the next N", "series": ["Adsorption of oxidants on TiN(111), with a full layer of F in the places of the next N, changing the oxidant", "Adsorption of O2 on TiN(111), changing how the surface is ended"], "definition": "The energy of the slab with one adsorbate, less those of the relaxed clean slab and the free adsorbate, so that a negative one means binding. It has no zero-point, thermal or spin–orbit term.", "method": "Plane-wave PAW DFT, with a dipole correction and Gaussian smearing of 0.2 eV, extrapolated to none. r²SCAN+rVV10 relaxed the slabs at a cutoff of 570 eV with a shifted 2×2 mesh, and their energies are single points with a shifted 3×3 mesh. rev-vdW-DF2, vdW-DF2 and RPBE each relaxed the lowest structure and its references again, with no search of its own (so a looser form may be lower in it) and with the slab scaled to its own lattice, at 510 eV (570 for vdW-DF2). The free adsorbate is in a box, at Γ with 0.01 eV of smearing. The DFT code's cutoffs are the middle of a smooth edge, and its single points have its search for lower electronic states. The slab's runs have no spin, and that with the adsorbate was tested for a magnetic state.", "slab": "The slab was cut from the bulk crystal, with 7 atomic layers, of which 4 are Ti. The lowest 3 are held at the bulk's places. A held layer of O covers its back. Its cell has 48 Ti, 36 N, 12 F and 12 O, and one adsorbate on one side, which is 1.08 per nm².", "search": "The learned potential PET-MAD with D3 and another learned potential proposed poses from 208 starts and 24 further moves. DFT took a few steps in 10 trials, and went on to relax 3. The search was for the whole molecule, and didn't look for its reactions, whose products may lie much lower. Starts were put in contact, so a barrier may lie between the gas and a structure here.", "known_errors": "This sort of face wasn't checked against measurements. On others r²SCAN+rVV10 mostly bound small adsorbates too strongly, with mean errors of 23% for atoms, radicals and CO on bare metals, 31% for other molecules there and 41% on bare conducting compounds. Against the RPA on its own structures, on Cu, Ru, Mo and TiN, r²SCAN+rVV10 bound molecules more strongly by 0.42 eV on average (44%, in 38 cases), and atoms and radicals by 0.45 eV (12%, in 17). rev-vdW-DF2 did so by 21% and 13%. In 70 random cases, two searches that were at least as thorough as this one differed by over 0.05 eV in five (by up to 1.2 eV, or about 50%), and in a sixth only one of them found a minimum with the molecule whole. So a lower structure is missed in a few per cent or more. In 25 cases, 1.3 to 2 times the area moved the energy by 0.02 eV on average (1%), and 0.19 at most. On ten metallic faces two more held layers moved CO's and O's energies by 0.06 eV on average (2%), and by 0.13 at most.", "notes": ["The full, ordered layer is an idealised ending."], "adsorption_energy_eV": {"r²SCAN+rVV10": -2.47, "rev-vdW-DF2": -2.06, "vdW-DF2": -2.13, "RPBE": -1.14}, "agreement": "The 4 functionals agree on the sign. They span 1.33 eV, or 54% of r²SCAN+rVV10's value.", "in_r²SCAN+rVV10": {"geometry": {"about": "A bond here is a distance within 0.4 Å of the sum of two covalent radii, or 0.3 Å with H.", "binding": "2 of its O are each bonded to 2 Ti of the surface. Within the slab 4 Ti–F bonds opened and 2 Ti–F bonds formed.", "bonds_to_the_surface": {"adsorbate O to surface Ti (which had 3 F and 3 N among its neighbours)": {"ang": [2.03, 2.04, 2.04, 2.05], "bond_index_ICOBI": [0.48, 0.47, 0.43, 0.42]}}, "height_of_its_lowest_O_over_the_outermost_F_ang": 0.26, "its_most_changed_bonds_free_and_adsorbed_ang": {"O–O": [[1.205, 1.442]]}, "largest_move_in_the_slab_but_for_H_ang": {"F": 3.08}, "shortest_distance_to_its_periodic_images_ang": 9.12}, "parts_of_the_energy_eV": {"straining_the_slab": 2.65, "straining_the_adsorbate": 1.32, "joining_the_two_in_those_shapes": -6.44}, "rVV10's_term_within_the_whole_eV": -0.25, "bader_charges_e": {"net_on_the_adsorbate's_atoms": -1.21, "at_its_closest_bonds_before_and_after": {"adsorbate O": [0.0, -0.61], "surface Ti (which had 3 F and 3 N among its neighbours)": [1.79, 1.77]}}, "dipole_of_the_free_adsorbate_debye": 0.0, "work_function_clean_and_covered_eV": [4.33, 5.15], "d_band_centre_of_the_clean_site_from_the_fermi_level_eV": {"Ti": 0.66}, "moments_muB": {"free_adsorbate": 2.0, "clean_slab": 0.0, "slab_with_the_adsorbate": 0.0, "of_which_on_the_adsorbate_by_hirshfeld": 0.0}, "vibrations": {"about": "Harmonic and unscaled. The slab is fixed but for atoms bonded to the adsorbate (unless 6.5 or more times as heavy as their partner), so some modes are partly the slab's. The zero-point change is with all of it fixed. The adsorbed list has only modes with over 12% of their kinetic energy on the adsorbate. Modes against the surface are rough, and those under 100 cm⁻¹ aren't listed.", "free_per_cm": [1627], "adsorbed_per_cm": [925, 547, 489, 394, 383, 289, 245, 215, 209, 185], "change_of_zero_point_energy_on_adsorption_eV": 0.07}, "other_relaxed_structures": [{"binding": "2 of its O are each bonded to 2 Ti of the surface. Within the slab 3 Ti–F bonds opened and 1 Ti–F bond formed.", "closest_bonds": ["adsorbate O to surface Ti (which had 3 F and 3 N among its neighbours), 1.99 Å", "adsorbate O to surface Ti (which had 3 F and 3 N among its neighbours), 1.99 Å"], "energy_from_the_same_zero_eV": -2.35}, {"binding": "1 of its O is bonded to 1 Ti of the surface; 1 of its O is bonded to 3 Ti of the surface. Within the slab 2 Ti–F bonds opened.", "closest_bonds": ["adsorbate O to surface Ti (which had 3 F and 3 N among its neighbours), 1.87 Å", "adsorbate O to surface Ti (which had 3 F and 3 N among its neighbours), 2.02 Å"], "energy_from_the_same_zero_eV": -1.88}], "structure": {"about": "In Å, from the slab's nearest atom, with z along the outward normal.", "cell_ang": [[10.347, 0.0, 0.0], [-5.174, 8.961, 0.0], [0.0, 0.0, 26.0]], "adsorbate": ["O -1.19 2.14 1.48", "O -1.19 0.70 1.49"], "nearest_atoms_of_the_slab": ["Ti 0.00 0.00 0.00", "Ti 0.01 2.83 0.00", "Ti -2.43 1.42 0.02", "F -0.83 4.49 1.12", "F -0.83 -1.66 1.12", "N -1.70 2.94 -1.15", "N -1.70 -0.11 -1.15", "F -3.93 1.42 1.32", "F -3.73 3.76 1.49", "F -3.73 -0.92 1.49", "Ti -2.62 -1.55 0.01", "Ti -2.63 4.40 0.01", "F 1.75 2.91 1.19", "F 1.75 -0.08 1.17", "N 0.87 1.41 -1.19"]}}, "as_the_other_functionals_relaxed_it": {"rev-vdW-DF2": {"lattice_longer_by_percent": 0.1, "bond_from_its_O_to_Ti_ang": 2.04}, "vdW-DF2": {"lattice_longer_by_percent": 2.5, "bond_from_its_O_to_Ti_ang": 2.06}, "RPBE": {"lattice_longer_by_percent": 1.2, "bond_from_its_O_to_Ti_ang": 2.05}}, "orbital_levels_from_the_vacuum_eV": {"about": "An empty level within 1.2 eV of the vacuum is left out.", "r²SCAN+rVV10": {"free_adsorbate": {"highest_filled": -7.38, "lowest_empty": -3.94}}}, "runs_below": "They are those on the slab with its adsorbate, and any that ran out of memory. The references' had like inputs, and are left out with their warnings. The first steps were stopped after six on purpose, which the DFT code can call a failure.", "run_times": ["relaxations with a learned potential, and not DFT (110 atoms): 10 s on one shared H100.", "search for poses with the learned potential PET-MAD-S 1.6.0 and D3 (110 atoms): 637 s on 16 vCPUs (Intel Xeon).", "r²SCAN+rVV10 first steps from several poses in the DFT code, 3 runs (110 atoms): 1,849 to 3,239 s each on 8 vCPUs (Intel Xeon).", "r²SCAN+rVV10 forces at displaced structures, for vibrations, in the DFT code (110 atoms): 1,238 s on 8 vCPUs (AMD EPYC).", "r²SCAN+rVV10 single point (110 atoms): 1,096 s on 16 vCPUs (Intel Xeon).", "r²SCAN+rVV10 single point, 2 runs (110 atoms): 595 to 662 s each on 8 vCPUs (Intel Xeon).", "rev-vdW-DF2 relaxation (110 atoms): 180 s on 8 vCPUs (Intel Xeon).", "rev-vdW-DF2 single point (110 atoms): 73 s on 8 vCPUs (AMD EPYC).", "vdW-DF2 relaxation (110 atoms): 163 s on 8 vCPUs (Intel Xeon).", "vdW-DF2 single point (110 atoms): 110 s on 8 vCPUs (AMD EPYC).", "RPBE relaxation (110 atoms): 127 s on 8 vCPUs (Intel Xeon).", "RPBE single point (110 atoms): 74 s on 8 vCPUs (AMD EPYC)."]}